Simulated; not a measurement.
{"material": "HfO2 with Nd on 12.5% of the cation sites and compensating vacancies on 3.12% of the O sites, stress-free", "wanted": "its permittivity, stiffness and piezoelectric constants", "series": ["HfO2 with 4 X on cation sites and 2 anion vacancies, in a cell of 32 formula units, stress-free: the element X changes", "HfO2 with 2n Nd on cation sites and n anion vacancies, in a cell of 32 formula units, stress-free: the number n changes", "Fluorite oxides with 4 Nd on cation sites and 2 anion vacancies, in a cell of 32 formula units, stress-free: the host changes"], "method": "Plane-wave PAW DFT in our DFT code, at 0 K, in a neutral periodic cell of 32 formula units, Hf28Nd4O62, with a smooth cutoff centred at 570 eV (510 in HSE06). Structures were searched with the learned potential PET-MAD, and relaxed on the forces of r²SCAN+rVV10. The cations are in one fixed quasi-random arrangement. Vacancies and guest anions are on the lowest sites that a search of each stress-free phase found. The search for the tetragonal phase leans against forms in which Hf and Zr lose their eighth bond, so such a form can lie lower. The cell's edges are relaxed and its angles held, but for the monoclinic one. The 4f shell of Nd is held in the core. Values in r²SCAN, PBEsol, LDA and HSE06 are each relaxed again in that functional, on its own lattice. Gaps are between the last filled and the first empty level on four k-points that include Γ, after a search for lower electronic states. Optical permittivities and Born charges are by perturbation theory, on k-points that our DFT code refines. The ions' harmonic response, the stiffness and the Berry phases are by finite differences on the k-point (¼, ¼, ¼), and in HSE06 on those four points.", "definitions": "Permittivities are relative and at fixed strain, stiffnesses are at fixed field, and piezoelectric constants are the proper ones. All are those of one domain, with no part from moving walls, hopping defects or a change of phase. Axes 1, 2 and 3 are x, y and z, which lie along or near each cell's a, b and c. In the polar phase a is the long axis, and c points along the polarisation as counted from the fluorite structure. The tetragonal phase has a cell like the fluorite's, and its fourfold axis is that of its largest shift, which is usually a. d33f is along c, with the plane across it clamped. A mean is a third of the trace. The effective polar frequency is that at which one vibration with all the Born charges' strength would give the ions' part of the permittivity. The shifts are means along axis 3, for a field or a strain along it, and linearity is tested only there. Coordinations are Hoppe's effective ones.", "known_errors": ["Mean errors of r²SCAN+rVV10 against measurements at room temperature, with marks that were set beforehand: monoclinic and polar fluorites' static permittivity, 17% on 4 values (mark 25%); bulk yttria-stabilised zirconia's static permittivity, 21% on 4 values (mark 20%) and 44% on 1 change with doping, which misses; doped tetragonal and cubic films' static permittivity, 41% on 6 values (mark 25%), which misses; yttria-stabilised zirconia's optical permittivity, 9% on 1 value (mark 10%).", "For HfO2 and its alloys alone, the sizes were off by these amounts: static permittivity −31 to +145% (8 values).", "For ZrO2 and its alloys alone, the sizes were off by these amounts: static permittivity −11 to +27% (6 values); optical permittivity +9% (1 value).", "Laboratories differ by up to about half on these permittivities. Stiffnesses, piezoelectric constants, strained films and uncompensated vacancies weren't checked against measurements.", "Against denser k-meshes, in one or two doped cells, the semilocal permittivities, stiffnesses and e33 moved by 0.2% at most, and the shears' e by under 2%, but the one k-point splits tetragonal HfO2's two equal principal values by up to 6%.", "In 16 polar cells VASP, along our DFT code's patterns of shifts, differed on average by 2.9% in the ions' part of ε33, 3.7% in e33 and 0.6% in C33.", "In 3 doped hafnias, the standard deviation between two or three quasi-random arrangements was 0 to 2% in the monoclinic phase's mean static permittivity, 1 to 5% in the polar one's, 18 to 39% in the tetragonal one's and 7 to 43% in e33.", "In 5 doped zirconias, the standard deviation between two or three quasi-random arrangements was 0 to 1% in the monoclinic phase's mean static permittivity, 1 to 10% in the polar one's, 2 to 7% in the tetragonal one's and 3 to 32% in e33."], "doubts": ["Some of these results are doubtful; see the notes after them."], "phases": {"polar orthorhombic (Pca2₁)": {"mean_static_permittivity": {"r²SCAN+rVV10": 24.0, "r²SCAN": 25.0, "PBEsol": 25.6, "LDA": 24.2, "HSE06": 24.2}, "static_permittivity_11_22_33": {"r²SCAN+rVV10": [20.7, 25.4, 26.0], "r²SCAN": [20.9, 26.6, 27.5], "PBEsol": [21.8, 27.5, 27.7], "LDA": [21.1, 25.7, 25.7], "HSE06": [20.2, 25.4, 27.1]}, "mean_optical_permittivity": {"r²SCAN+rVV10": 4.65, "r²SCAN": 4.62, "PBEsol": 5.04, "LDA": 5.07, "HSE06": 4.34}, "e33_C_per_m2": {"r²SCAN+rVV10": -0.39, "r²SCAN": -0.45, "PBEsol": -0.28, "LDA": -0.31, "HSE06": -0.43}, "e31_C_per_m2": {"r²SCAN+rVV10": -0.18, "r²SCAN": -0.52, "PBEsol": -0.08, "LDA": 0.1, "HSE06": -0.57}, "e32_C_per_m2": {"r²SCAN+rVV10": -0.54, "r²SCAN": -0.65, "PBEsol": -0.49, "LDA": -0.42, "HSE06": -0.64}, "e15_C_per_m2": {"r²SCAN+rVV10": 0.24, "r²SCAN": 0.12, "PBEsol": 0.25, "LDA": 0.31, "HSE06": 0.11}, "e24_C_per_m2": {"r²SCAN+rVV10": 0.65, "r²SCAN": 0.67, "PBEsol": 0.72, "LDA": 0.75, "HSE06": 0.61}, "d33_pm_per_V": {"r²SCAN+rVV10": -0.6, "r²SCAN": -0.5, "PBEsol": -0.4, "LDA": -0.7, "HSE06": -0.5}, "d31_pm_per_V": {"r²SCAN+rVV10": 0.2, "r²SCAN": -1.1, "PBEsol": 0.6, "LDA": 1.0, "HSE06": -1.4}, "d32_pm_per_V": {"r²SCAN+rVV10": -1.2, "r²SCAN": -1.2, "PBEsol": -1.3, "LDA": -1.1, "HSE06": -1.1}, "d15_pm_per_V": {"r²SCAN+rVV10": 3.9, "r²SCAN": 2.0, "PBEsol": 4.4, "LDA": 4.5, "HSE06": 1.9}, "d24_pm_per_V": {"r²SCAN+rVV10": 8.5, "r²SCAN": 9.0, "PBEsol": 10.0, "LDA": 9.6, "HSE06": 8.0}, "d33f_pm_per_V": {"r²SCAN+rVV10": -0.98, "r²SCAN": -1.13, "PBEsol": -0.72, "LDA": -0.77, "HSE06": -1.1}, "C11_C22_C33_GPa": {"r²SCAN+rVV10": [320, 404, 392], "r²SCAN": [291, 395, 382], "PBEsol": [302, 387, 374], "LDA": [359, 414, 404], "HSE06": [284, 399, 383]}, "C23_C13_C12_GPa": {"r²SCAN+rVV10": [140, 98, 132], "r²SCAN": [132, 84, 120], "PBEsol": [134, 93, 126], "LDA": [150, 121, 145], "HSE06": [129, 75, 114]}, "C44_C55_C66_GPa": {"r²SCAN+rVV10": [78, 66, 87], "r²SCAN": [75, 61, 84], "PBEsol": [73, 61, 82], "LDA": [78, 72, 91], "HSE06": [76, 59, 83]}, "Hill_bulk_and_shear_moduli_GPa": {"r²SCAN+rVV10": [204, 93], "r²SCAN": [190, 89], "PBEsol": [194, 87], "LDA": [222, 96], "HSE06": [185, 89]}, "gap_eV": {"r²SCAN+rVV10": 4.45, "r²SCAN": 4.52, "PBEsol": 3.95, "LDA": 3.88, "HSE06": 5.66}, "lattice_constants_A": {"r²SCAN+rVV10": [5.228, 5.092, 5.142], "r²SCAN": [5.251, 5.103, 5.156], "PBEsol": [5.222, 5.09, 5.137], "LDA": [5.168, 5.05, 5.093], "HSE06": [5.249, 5.106, 5.156]}, "what_explains_them_in_r²SCAN+rVV10": {"volume_per_cation_site_A3": 34.22, "density_g_per_cm3": 9.956, "by_element": {"Nd": {"coordination": 7.2, "bond_A": 2.383, "bader_charge_e": 2.21, "mean_born_charge_e": 4.12, "shift_against_O_pm_per_MV_per_cm": 1.01, "shift_against_O_pm_per_percent_of_strain": -0.88}, "Hf": {"coordination": 6.5, "bond_A": 2.129, "bader_charge_e": 2.72, "mean_born_charge_e": 5.17, "shift_against_O_pm_per_MV_per_cm": 0.91, "shift_against_O_pm_per_percent_of_strain": -0.36}, "O": {"coordination": 3.3, "bond_A": 2.145, "bader_charge_e": -1.37, "mean_born_charge_e": -2.6}}, "largest_shear_stress_that_the_held_shape_leaves_GPa": 0.5, "anions'_mean_polar_shift_A": 0.188, "vacancies'_and_guest_anions'_sites": [{"what": "anion vacancy", "bonded_sites": ["Hf", "Hf", "Hf"], "nearest_dopant_A": 3.5, "nearest_vacancy_A": 4.8}, {"what": "anion vacancy", "bonded_sites": ["Hf", "Hf", "Hf"], "nearest_dopant_A": 3.7, "nearest_vacancy_A": 4.8}], "effective_polar_frequency_per_cm": 275, "ions'_part_of_the_permittivity_33": {"linear": 21.4, "between fields of ±1 MV/cm": 21.4}, "with_the_ions_clamped": {"e33_C_per_m2": 0.42, "C33_GPa": 448}, "ions'_part_of_e33_C_per_m2": {"linear": -0.81, "between strains of ±0.5%": -0.82}}}, "tetragonal (P4₂/nmc)": {"mean_static_permittivity": {"r²SCAN+rVV10": 42.0, "PBEsol": 38.5, "LDA": 35.6}, "static_permittivity's_principal_values": {"r²SCAN+rVV10": [24.0, 44.9, 57.3], "PBEsol": [26.0, 41.6, 48.0], "LDA": [25.2, 32.5, 49.2]}, "mean_optical_permittivity": {"r²SCAN+rVV10": 4.69, "PBEsol": 5.09, "LDA": 5.12}, "gap_eV": {"r²SCAN+rVV10": 4.64, "PBEsol": 4.13, "LDA": 4.13}, "lattice_constants_A": {"r²SCAN+rVV10": [5.171, 5.12, 5.112], "PBEsol": [5.16, 5.117, 5.108], "LDA": [5.1, 5.072, 5.068]}, "share_of_Hf_and_Zr_with_eight_bonds_of_those_that_vacancies_allow": {"r²SCAN+rVV10": 0.62, "PBEsol": 0.67, "LDA": 0.81}, "no_value": {"r²SCAN+rVV10": "It's unstable against some strain, so nothing that rests on its stiffness is given.", "r²SCAN": "It distorted past our own limits for counting it as that phase. It ended 0.42 Å rms from the pure tetragonal phase, with 8 atoms over 0.7 Å from its sites, and 31% of the way to the antipolar phase.", "HSE06": "It distorted past our own limits for counting it as that phase. It ended 0.41 Å rms from the pure tetragonal phase, with 7 atoms over 0.7 Å from its sites, and 31% of the way to the antipolar phase."}, "what_explains_them_in_r²SCAN+rVV10": {"volume_per_cation_site_A3": 33.84, "density_g_per_cm3": 10.071, "by_element": {"Nd": {"coordination": 7.6, "bond_A": 2.397, "bader_charge_e": 2.21, "mean_born_charge_e": 4.15, "shift_against_O_pm_per_MV_per_cm": 3.29}, "Hf": {"coordination": 6.7, "bond_A": 2.141, "bader_charge_e": 2.73, "mean_born_charge_e": 5.22, "shift_against_O_pm_per_MV_per_cm": 2.89}, "O": {"coordination": 3.4, "bond_A": 2.158, "bader_charge_e": -1.38, "mean_born_charge_e": -2.62}}, "largest_shear_stress_that_the_held_shape_leaves_GPa": 0.5, "anions'_mean_tetragonal_shift_along_a_b_c_A": [0.15, 0.07, 0.05], "vacancies'_and_guest_anions'_sites": [{"what": "anion vacancy", "bonded_sites": ["Hf", "Hf", "Hf", "Hf"], "nearest_dopant_A": 4.0, "nearest_vacancy_A": 6.1}, {"what": "anion vacancy", "bonded_sites": ["Hf", "Hf", "Hf", "Hf"], "nearest_dopant_A": 4.0, "nearest_vacancy_A": 6.1}], "effective_polar_frequency_per_cm": 199, "ions'_part_of_the_permittivity_33": {"linear": 39.6, "between fields of ±1 MV/cm": 63.2}}}, "monoclinic (P2₁/c)": {"mean_static_permittivity": {"r²SCAN+rVV10": 17.8, "r²SCAN": 18.3, "PBEsol": 18.7, "LDA": 17.7, "HSE06": 17.6}, "static_permittivity's_principal_values": {"r²SCAN+rVV10": [15.3, 18.4, 19.8], "r²SCAN": [15.7, 18.8, 20.3], "PBEsol": [16.0, 19.2, 20.8], "LDA": [15.2, 18.3, 19.8], "HSE06": [15.3, 17.9, 19.5]}, "mean_optical_permittivity": {"r²SCAN+rVV10": 4.51, "r²SCAN": 4.47, "PBEsol": 4.87, "LDA": 4.9, "HSE06": 4.19}, "Hill_bulk_and_shear_moduli_GPa": {"r²SCAN+rVV10": [184, 89]}, "gap_eV": {"r²SCAN+rVV10": 4.22, "r²SCAN": 4.26, "PBEsol": 3.73, "LDA": 3.7, "HSE06": 5.35}, "lattice_constants_A": {"r²SCAN+rVV10": [5.313, 5.162, 5.223], "r²SCAN": [5.342, 5.182, 5.229], "PBEsol": [5.317, 5.165, 5.219], "LDA": [5.261, 5.118, 5.181], "HSE06": [5.348, 5.193, 5.224]}, "what_explains_them_in_r²SCAN+rVV10": {"angles_deg": [90.0, 90.0, 98.6], "volume_per_cation_site_A3": 35.41, "density_g_per_cm3": 9.624, "by_element": {"Nd": {"coordination": 6.6, "bond_A": 2.353, "bader_charge_e": 2.2, "mean_born_charge_e": 4.1, "shift_against_O_pm_per_MV_per_cm": 0.59}, "Hf": {"coordination": 6.5, "bond_A": 2.122, "bader_charge_e": 2.71, "mean_born_charge_e": 5.08, "shift_against_O_pm_per_MV_per_cm": 0.55}, "O": {"coordination": 3.3, "bond_A": 2.136, "bader_charge_e": -1.37, "mean_born_charge_e": -2.56}}, "largest_shear_stress_that_the_held_shape_leaves_GPa": 0.4, "vacancies'_and_guest_anions'_sites": [{"what": "anion vacancy", "bonded_sites": ["Hf", "Hf", "Nd"], "nearest_dopant_A": 2.1, "nearest_vacancy_A": 5.5}, {"what": "anion vacancy", "bonded_sites": ["Hf", "Hf", "Hf"], "nearest_dopant_A": 3.6, "nearest_vacancy_A": 5.5}], "effective_polar_frequency_per_cm": 326, "ions'_part_of_the_permittivity_33": {"linear": 13.8, "between fields of ±1 MV/cm": 13.8}}}}, "changes": {"from": "HfO2, stress-free", "the polar phase's mean static permittivity": {"r²SCAN+rVV10": 3.1, "r²SCAN": 3.4, "PBEsol": 3.3, "LDA": 3.1, "HSE06": 3.4, "methods_agree_on_the_sign": "yes"}, "the polar phase's e33, in C/m²": {"r²SCAN+rVV10": 1.01, "r²SCAN": 0.82, "PBEsol": 1.06, "LDA": 1.16, "HSE06": 0.87, "methods_agree_on_the_sign": "yes"}, "the polar phase's d33 with its plane clamped, in pm/V": {"r²SCAN+rVV10": 2.44, "r²SCAN": 1.97, "PBEsol": 2.7, "LDA": 2.87, "HSE06": 2.01, "methods_agree_on_the_sign": "yes"}, "the tetragonal phase's mean static permittivity": {"r²SCAN+rVV10": -37.6, "PBEsol": -46.9, "LDA": -20.6, "methods_agree_on_the_sign": "yes"}, "the monoclinic phase's mean static permittivity": {"r²SCAN+rVV10": 0.5, "r²SCAN": 0.7, "PBEsol": 0.5, "LDA": 0.2, "HSE06": 0.6, "methods_agree_on_the_sign": "too close to tell"}}, "r²SCAN+rVV10_structure_of_the_polar_phase": {"cell_A": [[10.457, 0.0, 0.0], [0.0, 10.185, 0.0], [0.0, 0.0, 10.283]], "fractional_positions": {"Nd": "0.9989 0.0073 0.9998; 0.7532 0.4913 0.7359; 0.5015 0.4979 0.4916; 0.5008 0.2430 0.2494", "Hf": "0.9832 0.9915 0.5114; 0.0138 0.7576 0.7524; 0.0139 0.7585 0.2467; 0.9823 0.4960 0.9921; 0.9916 0.4925 0.4887; 0.0181 0.2627 0.7463; 0.9944 0.2634 0.2412; 0.7652 0.9935 0.7544; 0.7674 0.9928 0.2577; 0.7372 0.7637 0.0052; 0.7343 0.7607 0.5023; 0.7626 0.4957 0.2460; 0.7311 0.2648 0.9968; 0.7574 0.2488 0.4821; 0.4903 0.9897 0.0086; 0.4719 0.9757 0.4963; 0.5208 0.7626 0.7624; 0.5134 0.7540 0.2485; 0.4846 0.4977 0.0015; 0.5007 0.2500 0.7613; 0.2686 0.9894 0.7613; 0.2576 0.9855 0.2396; 0.2340 0.7494 0.9938; 0.2278 0.7553 0.5055; 0.2668 0.4943 0.7502; 0.2577 0.4923 0.2474; 0.2412 0.2626 0.0092; 0.2573 0.2594 0.5145", "O": "0.8660 0.8573 0.8766; 0.8785 0.8503 0.6280; 0.8646 0.8642 0.3805; 0.8800 0.8608 0.1366; 0.9336 0.5951 0.8240; 0.8222 0.5866 0.5417; 0.9343 0.5912 0.3110; 0.8174 0.5976 0.0703; 0.8730 0.3450 0.8733; 0.9006 0.3493 0.6081; 0.8689 0.3664 0.3654; 0.8815 0.3689 0.1179; 0.9283 0.0971 0.8054; 0.8190 0.0877 0.5819; 0.9178 0.1146 0.3571; 0.8372 0.1267 0.1166; 0.6176 0.9005 0.8825; 0.6225 0.9155 0.6282; 0.6060 0.8747 0.3831; 0.6375 0.8958 0.1360; 0.6744 0.6689 0.8423; 0.5910 0.6656 0.6039; 0.6722 0.6496 0.3329; 0.5659 0.6644 0.0759; 0.6011 0.3841 0.8751; 0.6295 0.3164 0.6138; 0.6387 0.3787 0.3630; 0.6339 0.4010 0.1134; 0.6738 0.1534 0.8251; 0.6475 0.1146 0.3748; 0.5931 0.1436 0.0719; 0.3692 0.8569 0.8801; 0.3773 0.8603 0.6279; 0.3630 0.8532 0.3770; 0.3845 0.8633 0.1314; 0.4306 0.5948 0.8279; 0.3158 0.6049 0.5843; 0.4210 0.5935 0.3028; 0.3141 0.5923 0.0710; 0.3608 0.3554 0.8771; 0.3834 0.3612 0.6344; 0.3501 0.3671 0.3773; 0.3749 0.3692 0.1194; 0.4198 0.0954 0.8553; 0.3765 0.1170 0.6196; 0.3484 0.1062 0.3776; 0.3462 0.1070 0.1024; 0.1264 0.8832 0.8669; 0.1339 0.8951 0.6249; 0.1098 0.9059 0.3699; 0.1430 0.8725 0.1247; 0.1775 0.6523 0.8256; 0.0632 0.6597 0.5753; 0.1730 0.6509 0.3358; 0.0674 0.6538 0.0751; 0.1185 0.3903 0.8727; 0.1415 0.3958 0.6213; 0.1138 0.3610 0.3708; 0.1249 0.3880 0.1190; 0.1694 0.1428 0.8603; 0.0995 0.1467 0.5797; 0.1198 0.1331 0.1617"}}, "notes_on_the_results": {"doubts": ["In every method the polar cell lies 34 to 37% of the way from the pure phase to the tetragonal phase, so its piezoelectric constants can be far from an undistorted one's.", "In r²SCAN+rVV10 and PBEsol the tetragonal cell has distorted with the cell's own period, and only 62 to 67% of the Hf and Zr that could have eight bonds keep them. That can halve its permittivity.", "In r²SCAN+rVV10 the tetragonal cell would deform if it were wholly free, so its permittivity is only that of a held cell. The other methods weren't tested for that.", "The tetragonal phase's ions don't respond linearly to fields of ±1 MV/cm in r²SCAN+rVV10, so its linear values may hold only for much smaller ones."]}, "run_times": ["one phase's search with PET-MAD, and its r²SCAN+rVV10 relaxations in our DFT code, 6 runs (94 atoms): 1,329 to 5,286 s each on 8 vCPUs (AMD EPYC).", "r²SCAN+rVV10 relaxations and responses to fields and strains, for 3 phases, in our DFT code (94 atoms): 5,766 s on 16 vCPUs (Intel Xeon).", "the phases relaxed again in r²SCAN, in our DFT code, with steps from PET-MAD (94 atoms): 498 s on 8 vCPUs (AMD EPYC).", "r²SCAN relaxations and responses to fields and strains, for 2 phases, in our DFT code (94 atoms): 2,107 s on 16 vCPUs (Intel Xeon).", "the phases relaxed again in PBEsol, in our DFT code, with steps from PET-MAD (94 atoms): 217 s on 8 vCPUs (AMD EPYC).", "PBEsol relaxations and responses to fields and strains, for 3 phases, in our DFT code (94 atoms): 1,925 s on 16 vCPUs (AMD EPYC).", "the phases relaxed again in LDA, in our DFT code, with steps from PET-MAD (94 atoms): 258 s on 8 vCPUs (AMD EPYC).", "LDA relaxations and responses to fields and strains, for 3 phases, in our DFT code (94 atoms): 1,882 s on 16 vCPUs (AMD EPYC).", "HSE06 relaxations and responses to fields and strains, for 3 phases, in our DFT code (94 atoms): 537 s on one H200."]}